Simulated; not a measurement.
{"formula": "LaAu2Ge2", "space_group": "I4/mmm", "property": "sound speeds, the Debye temperature, and rough estimates of the thermal conductivity", "method": {"name": "Christoffel's equation for sound, starting from the crystal as relaxed in r²SCAN+D3", "program": "dft", "run_in": "r²SCAN+D3", "by_quantity": ["Debye temperature, longitudinal speed of sound, transverse speed of sound: r²SCAN+D3, from the elastic constants"], "in_general": "The elastic constants, from strained cells in the ground state's own method, give the speeds and the Debye temperature. Cahill's model gives the conductivity of a glass, and Slack's formula a rough one for the crystal, with no scattering calculated and the anharmonicity guessed from Poisson's ratio. In our test on 51 measured crystals, with r²SCAN's elastic constants, Slack's was typically off by a factor of 2.6, either way. The ground state's own program gives the stresses. Our own scripts fit the elastic constants to them, and apply the published formulas."}, "caution": "Some of these results are doubtful; see the notes after them.", "structure": {"cell": {"a": 4.438, "c": 10.45}, "sites": [["La", "2a", 0, 0, 0], ["Au", "4d", 0, 0.5, 0.25], ["Ge", "4e", 0, 0, 0.3829]], "relaxed_in": "r²SCAN+D3", "starting_structure": "a calculated one from the Alexandria database"}, "values": {"longitudinal_sound_speed_of_a_polycrystal_in_km/s": 3.81, "shear_sound_speed_of_a_polycrystal_in_km/s": 1.92, "Debye_mean_of_the_sound_speeds_in_km/s": 2.14, "highest_sound_speed_in_any_direction_in_km/s": 4.01, "lowest_sound_speed_in_any_direction_in_km/s": 1.56, "acoustic_impedance_of_a_polycrystal_in_MRayl": 41.7, "Debye_temperature_from_the_elastic_constants_in_K": 233, "least_lattice_thermal_conductivity_at_300_K_by_Cahill's_model_in_W/(m_K)": 0.54, "lattice_thermal_conductivity_at_300_K_by_Slack's_formula_in_W/(m_K)": null}, "notes_on_the_results": {"notes": ["Sound, from the elastic constants by the DFT code's r²SCAN+D3: in a polycrystal 3.81 km/s lengthwise and 1.92 in shear, from a bulk modulus of 105 GPa, a shear modulus of 40.4 GPa and a density of 10.94 g/cm³. Its acoustic impedance is 41.7 MRayl.", "The three waves' speeds in km/s are 3.86, 2.14 and 1.56 along a; 3.82, 2.14 and 2.14 along c. Over all directions they range from 1.56 to 4.01.", "Debye temperature: 233 K, from a mean speed of 2.14 km/s, which is over the single crystal's directions and weights the slowest waves most.", "Cahill's model gives 0.54 W/(m K) at 300 K for the conductivity that its lattice would have as a glass, which is roughly the least that it could have.", "In r²SCAN+D3 it is a metal, whose electrons carry and scatter heat, so Slack's estimate is left out.", "A strain moves atoms by up to 0.07 Å, so a constant may depend on the strain's size."]}, "run_times": {"this_calculation": ["r²SCAN+D3 relaxation in a fixed cell for the elastic constants, 5 runs (5 atoms, 15×15×15 k-mesh): from 20 s (3 steps) to 4.0 min (5 steps) on 16 vCPUs, summing to 9.0 min.", "r²SCAN+D3 single point for the elastic constants (5 atoms, 15×15×15 k-mesh): 17 s on 4 vCPUs (AMD EPYC).", "Together these used 2.4 vCPU-hours."]}}